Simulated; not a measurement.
{"formula": "Y2Co3P4", "space_group": "P-4m2", "property": "magnetocrystalline anisotropy and orbital moments", "method": {"name": "r²SCAN with spin–orbit coupling, in the projected form, by second variation, summed by tetrahedra", "program": "dft", "known_error": "On 20 ferromagnetic metals in our tests, given their measured structures and orders, it had the measured easy direction for 16 and the anisotropy constant within a factor of two for 10, but another order can reverse its sign. r²SCAN has no unique form for spins that can tilt. On 60 random magnets with small cells, in the DFT code but with smearing, older PAW data and coarser k-meshes, the spin–orbit part in its multicollinear form, which we trust less, differed from the projected form's by a median of 21%, and had the other sign for 6. In the projected form, second variation came within 10% of self-consistent runs for 56 of the 58 of those that had both."}, "notes": ["The anisotropy is for 0 K, and includes the dipolar energy. We haven't tested the orbital moments against measurements.", "The remaining notes are on the crystal's structure and ground state.", "r²SCAN puts the magnetic metals Cr, Fe and Co too low in energy beside many of their compounds, so one that has been made can seem unstable, most of all where that element is among its competing phases.", "r²SCAN can give a metal moments that are too large, or that the real one lacks, and can choose the wrong order."], "caution": "Some of these results are doubtful; see the notes after them.", "structure": {"cell": {"a": 3.83, "c": 9.125}, "sites": [["Y", "2g", 0, 0.5, 0.2624], ["Co", "1a", 0, 0, 0], ["Co", "1b", 0.5, 0.5, 0], ["Co", "1c", 0.5, 0.5, 0.5], ["P", "2g", 0, 0.5, 0.6159], ["P", "2g", 0, 0.5, 0.8762]], "relaxed_in": "r²SCAN", "starting_structure": "a calculated one, made by putting other elements into a structure from the Materials Project or the Crystallography Open Database and relaxing it with the learned potential PET-OMat"}, "values": {"anisotropy_constant_MJ_per_m3": 0.023, "anisotropy_energy_meV_per_magnetic_atom": 0.0064, "easy_axis": "c", "direction_is_clear_of_the_k_point_error": false, "spin_magnetisation_T": 0.06, "orbital_moments_μB": {"spins along c": {"Co1": 0.029, "Co2": 0.025, "Co3": 0.04}, "spins along a": {"Co1": 0.014, "Co2": 0.012, "Co3": 0.023}}}, "ground_state": {"method": "r²SCAN", "program": "dft", "energy_above_hull_meV_per_atom": 52, "magnetic_order": "ferrimagnetic", "kind_of_order_is_decided_in_this_method": false}, "notes_on_the_results": {"notes": ["In the calculated order, spins are parallel out to 3.83 Å, and opposed in all of the Co2–Co3 pairs at 4.56 Å and in all of the Co1–Co3 pairs at 5.31 Å. An element's sites are numbered as they come in the structure. The real crystal's pattern can be another.", "Spin–orbit coupling is added to the collinear state by second variation. In r²SCAN the spin moments within atomic spheres are Co1 0.77, Co2 0.69, Co3 −0.51 μB.", "The easy axis comes out as c. Spins at right angles to it, along a, cost 0.0064 meV per magnetic atom more, so K = 0.0230 MJ/m³, to within about 0.0335 from the k-points and how they are summed. K is too near its error, so which direction is easier isn't settled.", "In meV per magnetic atom, the energy along a less that along c is made of +0.0101 from spin–orbit coupling in second variation with smearing, +0.0020 from removing the smearing and −0.0056 from the dipolar fields between the atoms (without a sample's shape). Half the change in each element's spin–orbit energy is Y −0.0009, Co +0.0079, P +0.0028. That splits what two elements cause together equally between them, and would add up to the first part if second order were exact.", "Orbital moments are means over a site's atoms, projected on orthogonalised (Löwdin) atomic orbitals, in second variation, and positive where parallel to the atom's spin.", "The anisotropy field 2|K|/M would be 0.92 T and the hardness 2.71, but no field, magnetic hardness or energy product is given as a value, since K's sign isn't settled.", "The dipolar part is summed over the spin density of the run without spin–orbit coupling. It leaves out each atom's field on itself, taking an atom to be all the points that lie nearest to it. With touching spheres as the atoms, it would be −0.0057 meV per magnetic atom, in place of −0.0056.", "In its projected form, r²SCAN sees the spin density only along the direction that is being tested, so a tilt of the spins away from that direction has no exchange field.", "The finest k-mesh has 7,776 points. The directions' energies are summed on it by tetrahedra, which have no smearing but converge more slowly with the k-mesh. The density, the spin and orbital moments and the elements' shares have a Gaussian smearing of 0.1 eV. The PAW data and the cutoff, of 561 eV, are the defaults of the DFT code.", "The remaining notes are on the crystal's structure and ground state.", "The magnetic order is undecided, since the lowest states are too close to rank with confidence."]}, "run_times": {"this_property": ["r²SCAN single point (9 atoms, 288 k-points, spin-polarised): 31 s on 4 vCPUs (Intel Xeon).", "NumPy and SciPy, dipolar sum over the spin density: 6 s on 4 vCPUs (Intel Xeon).", "r²SCAN single point with force-theorem magnetic anisotropy, continued from the converged state, 2 runs (9 atoms, 288 k-points, spin-polarised): 3.7 min (2,304-point k-mesh for the non-self-consistent bands) and 7.6 min (7,776-point k-mesh for the non-self-consistent bands) on 4 vCPUs (Intel Xeon).", "Together these used 48 vCPU-minutes."]}}